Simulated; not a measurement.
{"formula": "Sr4Ag", "space_group": "Fdd2", "property": "Bader charges", "method": {"name": "r²SCAN, with Bader's analysis of the density", "program": "our DFT code", "known_error": "In our tests on over 100 crystals, our DFT code's and VASP's mean charges of an element differed by 0.01 e in the median, and by about 0.3 e at most, in perchlorates, where our DFT code's match a calculation with all the electrons."}, "notes": ["Sites are numbered by element in the order of the structure's list, and are given only where an element's atoms differ by 0.05 e or more.", "A Bader charge is not an oxidation state: in a salt it's usually smaller, and in an alloy it also counts how the atoms share the space.", "Our own script averages the atoms' charges, and gives any maximum of the density on a bond between two like atoms of a non-metal or metalloid to those atoms.", "Electrons between the atoms, as in an electride, count as an atom's unless the density has a maximum there."], "structure": {"cell": {"a": 14.646, "b": 15.341, "c": 8.831}, "sites": [["Sr", "16b", 0.1232, 0.166, 0], ["Sr", "16b", 0.1251, 0.1675, 0.4987], ["Ag", "8a", 0, 0, 0.5033]], "relaxed_in": "r²SCAN", "starting_structure": "a calculated one from the Alexandria database"}, "values": {"mean_charges_e": {"Sr": 0.62, "Ag": -2.5}, "charges_of_unlike_sites_e": {"Sr1": 0.34, "Sr2": 0.91}, "mean_basin_volumes_Å3": {"Sr": 45.0, "Ag": 67.9}}, "ground_state": {"method": "r²SCAN", "program": "our DFT code", "energy_above_hull_meV_per_atom": 36, "magnetic_order": "none"}, "run_times": {"this_property": ["Our DFT code, r²SCAN single point with Bader charges (10 atoms, 6×6×6 k-mesh): 16 s on 16 vCPUs (AMD EPYC)."]}}